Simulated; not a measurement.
{"material": "amorphous In₆₀Sn₃₅Ga₅ oxide", "family": "amorphous oxide semiconductors", "design": {"base": "In", "second": "Sn", "second_percent": 35, "third": "Ga", "third_percent": 5, "fourth": null, "fourth_percent": 0}, "nominal_atomic_percent": {"Ga": 1.87, "In": 22.43, "O": 62.62, "Sn": 13.08}, "method": "One cell of this glass, which learned potentials quenched from the melt and DFT then relaxed. One cell's values scatter about the glass's. Springs kept the hot anions from pairing. So fast a quench leaves more disorder than a real glass has, and the composition may really crystallise or unmix. VASP then calculated the cells in r²SCAN+rVV10 at one k-point, without spin. A cell counts as relaxed if no force is over 0.15 eV/Å. A learned potential proposes how the ions follow a strain or a field, and directions in which it slides are pinned. That can leave one cell's modulus a fifth too high. The moduli are Voigt's averages, an upper bound. Neighbours are counted within 1.32 times the cation's usual distance to its three nearest anions, and their means are over the cations. The mean bond length averages each kind of bond's median. The formation energy is from the elements' crystals and molecules, whose runs had their own cutoff and k-meshes, with no correction. The electrons' responses are plain r²SCAN's. ε∞ is from our DFT code, by perturbation theory on a 3×3×3 mesh, with the cells as VASP had relaxed them. The ions' part of κ is VASP's, with Born charges from a finite field at one k-point. The spectrum is VASP's, of independent electrons on a 3×3×3 mesh, with the empty bands raised by HSE06's shift. Tauc's line is fitted where α is 30,000 to 200,000 per cm, and no gap is given where it ends well below the cells' lowest transitions. The index is at 633 nm, from our DFT code's ε∞, with that spectrum's dispersion.", "check_against_measurements": {"summary": "Against measurements on dense films and bulk glasses of oxides and oxynitrides, this method's mean error, and its root-mean-square error in a change, were: density 1% low and 5% (45 cases); Young's modulus 18% low and 21% (29 cases); index 1% high and 3% (34 cases); dielectric constant κ 3% low and 37% (76 cases); Tauc gap 13% low and 23% (31 cases, and 1 with no value). Over amorphous materials of all sorts, they were 1% high and 2% for 50 bond lengths, and 1% high and 13% for 53 coordination numbers. No formation energy or thermal conductivity was compared. Those cases had ε∞ from VASP's finite field at one k-point, so the index and κ with our DFT code's ε∞ haven't been compared with measurements.", "properties": {"density": {"bar": "met", "least_change_taken_as_resolved": "12%"}, "Young's modulus": {"bar": "missed, with an error in a change of 21% (23% among films), against a bar of 11% and 64% for predicting no change", "least_change_taken_as_resolved": "26%"}, "refractive index": {"bar": "missed, with an error in a change of 4.1% among films, against a bar of 3.5% and 19% for predicting no change", "least_change_taken_as_resolved": "7%"}, "dielectric constant κ": {"bar": "missed, with an error in a change of 37% (45% among films), against a bar of 15% and 90% for predicting no change", "least_change_taken_as_resolved": "57%"}, "mean bond length": {"bar": "missed, with an error in a change of 2.7% among films, against a bar of 2% and 22% for predicting no change", "least_change_taken_as_resolved": "4%"}, "mean coordination number": {"bar": "missed, with an error in a change of 13% (15% among films), against a bar of 10% and 69% for predicting no change", "least_change_taken_as_resolved": "17%"}}}, "atoms_in_the_cell": {"Ga": 2, "In": 22, "O": 62, "Sn": 13}, "density_g_per_cm3": 6.766, "youngs_modulus_gpa": 119.493, "mean_coordination": 5.784, "mean_bond_length_angstrom": 2.115, "formation_energy_ev_per_atom": -1.798, "static_dielectric_constant": 15.761, "refractive_index": 2.174, "bulk_modulus_gpa": 118.565, "shear_modulus_gpa": 44.854, "electronic_dielectric_constant": 4.434, "hse06_gap_between_levels_at_gamma_ev": 2.147, "failures": [], "structure_from_the_learned_potential": {"cubic_cell_side_angstrom": 10.867, "positions_angstrom": {"Ga": [[4.233, 7.072, 7.171], [6.956, 3.442, 8.882]], "In": [[2.184, 1.83, 1.599], [0.663, 5.139, 2.17], [10.026, 7.29, 4.269], [4.045, 2.675, 9.648], [1.585, 1.509, 7.162], [1.969, 8.129, 1.697], [10.517, 2.453, 4.242], [4.866, 2.535, 3.241], [6.789, 8.02, 1.394], [4.351, 3.835, 6.443], [3.409, 6.937, 4.36], [4.079, 5.304, 1.388], [1.256, 8.389, 6.981], [9.883, 10.326, 1.548], [5.052, 10.024, 2.913], [6.477, 6.16, 4.112], [6.898, 8.832, 5.81], [10.555, 2.686, 10.643], [6.548, 1.295, 5.694], [9.835, 4.956, 8.527], [9.175, 1.411, 7.867], [1.385, 10.662, 10.022]], "O": [[5.199, 3.883, 8.318], [2.469, 6.249, 2.447], [9.155, 2.918, 1.569], [5.482, 10.361, 6.03], [1.294, 1.522, 3.502], [3.317, 5.725, 6.184], [0.254, 0.855, 0.609], [6.355, 0.82, 3.555], [4.659, 5.489, 3.429], [8.846, 8.486, 1.627], [7.807, 5.105, 7.812], [10.558, 1.284, 6.062], [2.708, 9.237, 0.108], [3.647, 1.531, 7.842], [7.927, 0.364, 1.034], [5.515, 7.246, 5.737], [0.771, 6.232, 7.745], [8.164, 10.81, 9.102], [5.535, 9.784, 0.791], [2.023, 10.118, 8.119], [10.864, 7.115, 2.418], [4.749, 2.246, 5.235], [6.243, 8.43, 3.418], [4.82, 7.188, 0.702], [8.43, 2.761, 4.445], [2.887, 7.378, 8.788], [8.516, 5.918, 4.772], [5.27, 7.054, 8.696], [9.29, 6.85, 9.404], [8.871, 3.076, 9.338], [0.444, 4.386, 4.145], [3.808, 3.251, 1.707], [0.95, 9.814, 2.302], [7.33, 8.311, 10.182], [8.723, 8.776, 4.752], [7.522, 2.579, 7.127], [10.257, 9.369, 7.323], [3.606, 0.614, 2.839], [1.066, 6.744, 0.127], [0.21, 1.353, 8.791], [6.965, 4.913, 10.274], [6.617, 3.18, 2.149], [0.614, 9.425, 4.974], [8.113, 0.038, 6.324], [2.79, 1.34, 10.555], [7.737, 8.034, 7.574], [3.235, 8.844, 3.449], [3.377, 4.707, 10.297], [2.135, 3.453, 6.558], [9.658, 5.333, 0.787], [0.65, 4.171, 9.374], [7.195, 6.07, 2.104], [3.308, 8.517, 6.425], [9.448, 0.499, 3.453], [10.398, 9.159, 10.358], [1.032, 3.482, 1.159], [2.637, 0.29, 5.723], [1.038, 6.877, 5.207], [6.238, 4.474, 5.424], [5.008, 9.963, 8.994], [10.082, 4.166, 6.562], [6.1, 1.955, 9.935]], "Sn": [[6.569, 0.054, 10.339], [9.775, 10.354, 5.383], [8.136, 4.249, 5.883], [7.872, 4.473, 1.17], [7.158, 6.627, 8.991], [4.268, 8.389, 10.058], [2.013, 10.535, 3.929], [1.897, 5.743, 9.47], [8.997, 8.986, 8.835], [9.986, 7.292, 0.475], [3.867, 10.444, 7.22], [7.924, 1.668, 2.604], [1.074, 5.028, 6.021]]}}, "structure_relaxed_by_dft": {"cubic_cell_side_angstrom": 10.847, "positions_angstrom": {"Ga": [[4.22, 7.049, 7.161], [6.936, 3.436, 8.872]], "In": [[2.188, 1.816, 1.594], [0.663, 5.125, 2.173], [10.013, 7.278, 4.258], [4.037, 2.674, 9.648], [1.579, 1.502, 7.163], [1.987, 8.114, 1.695], [10.501, 2.45, 4.239], [4.861, 2.579, 3.233], [6.77, 8.008, 1.397], [4.334, 3.8, 6.441], [3.395, 6.909, 4.353], [4.081, 5.289, 1.372], [1.263, 8.383, 6.968], [9.87, 10.309, 1.553], [5.047, 10.018, 2.929], [6.454, 6.127, 4.101], [6.874, 8.802, 5.777], [10.547, 2.687, 10.632], [6.538, 1.293, 5.677], [9.812, 4.95, 8.517], [9.155, 1.417, 7.86], [1.368, 10.641, 10.008]], "O": [[5.183, 3.892, 8.311], [2.475, 6.23, 2.438], [9.162, 2.924, 1.588], [5.468, 10.339, 5.995], [1.285, 1.518, 3.491], [3.297, 5.694, 6.181], [0.257, 0.86, 0.627], [6.349, 0.824, 3.546], [4.634, 5.416, 3.432], [8.821, 8.473, 1.626], [7.788, 5.102, 7.789], [10.537, 1.287, 6.059], [2.693, 9.219, 0.095], [3.664, 1.541, 7.822], [7.921, 0.379, 1.023], [5.504, 7.203, 5.729], [0.747, 6.229, 7.725], [8.146, 10.792, 9.082], [5.521, 9.785, 0.807], [2.024, 10.106, 8.105], [0.003, 7.105, 2.41], [4.73, 2.231, 5.213], [6.23, 8.404, 3.427], [4.791, 7.189, 0.711], [8.41, 2.749, 4.444], [2.867, 7.375, 8.758], [8.504, 5.9, 4.756], [5.253, 7.037, 8.691], [9.269, 6.848, 9.39], [8.85, 3.08, 9.344], [0.466, 4.374, 4.142], [3.838, 3.226, 1.638], [0.951, 9.785, 2.305], [7.303, 8.309, 10.165], [8.71, 8.757, 4.744], [7.5, 2.57, 7.126], [10.24, 9.347, 7.309], [3.6, 0.624, 2.838], [1.064, 6.74, 0.117], [0.2, 1.347, 8.788], [6.945, 4.92, 10.256], [6.615, 3.182, 2.135], [0.619, 9.407, 4.976], [8.094, 0.035, 6.32], [2.787, 1.322, 10.527], [7.713, 8.024, 7.553], [3.244, 8.823, 3.445], [3.381, 4.72, 10.255], [2.12, 3.442, 6.565], [9.639, 5.325, 0.778], [0.653, 4.159, 9.353], [7.164, 6.052, 2.096], [3.31, 8.505, 6.399], [9.429, 0.49, 3.457], [10.382, 9.153, 10.336], [1.058, 3.485, 1.15], [2.627, 0.3, 5.713], [1.054, 6.865, 5.184], [6.219, 4.443, 5.41], [5.012, 9.944, 8.967], [10.065, 4.152, 6.553], [6.087, 1.952, 9.929]], "Sn": [[6.557, 0.047, 10.321], [9.756, 10.337, 5.376], [8.117, 4.237, 5.876], [7.862, 4.464, 1.159], [7.14, 6.621, 8.967], [4.252, 8.379, 10.031], [2.015, 10.515, 3.922], [1.887, 5.737, 9.447], [8.979, 8.971, 8.814], [9.972, 7.289, 0.476], [3.866, 10.435, 7.196], [7.919, 1.669, 2.601], [1.072, 5.022, 6.018]]}}, "run_times": ["r²SCAN response to a field in our DFT code, 4 runs (99 atoms): 28 to 35 s each on one H100."]}